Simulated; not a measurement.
{"series": "Responses to fields and strains: Fluorite oxides with 2 In on cation sites and 1 anion vacancy, in a cell of 32 formula units, as a (001) film at +2% strain", "what_changes": "the host", "about": "These values are gathered from the members' own records, and the series may have further members that aren't given here. A pair of members is compared in the methods that have both. The methods disagree on it if two put it in opposite orders, each by more than any stated margin, and it's otherwise too close to tell if one is within that margin. Signs are counted likewise. A percentage is null where the mean size is within the margin. Agreement between methods doesn't show that they're right.", "quantities": [{"quantity": "the polar phase's static permittivity normal to the film", "methods_and_checks": ["DFT, for one domain at 0 K, from structures that the learned potential PET-MAD proposed. Each functional has its own relaxations. Against measurements, the static permittivity of stress-free cells in r²SCAN+rVV10 had errors of −31 to +145% (8 values) in HfO2 and its alloys and −11 to +27% (6 values) in ZrO2 and its alloys."], "members": [{"member": "HfO2", "r²SCAN+rVV10": 23.4, "r²SCAN": 24.7, "PBEsol": 24.6, "LDA": 22.7}, {"member": "ZrO2", "r²SCAN+rVV10": 29.2, "r²SCAN": 30.5, "PBEsol": 30.0, "LDA": 27.5}], "agreement": {"margin": 0.3, "all methods": {"on_each_member's_sign": {"agree": 2, "disagree": 0}, "on_each_pair's_order": {"agree": 1, "disagree": 0}}, "r²SCAN against r²SCAN+rVV10": {"on_each_member's_sign": {"agree": 2, "disagree": 0}, "on_each_pair's_order": {"agree": 1, "disagree": 0}, "mean_difference": 1.3, "mean_absolute_difference_as_percent_of_the_mean_size": 4.9, "mean_absolute_difference_in_changes_between_members_as_percent_of_their_mean_size": 0.0}, "PBEsol against r²SCAN+rVV10": {"on_each_member's_sign": {"agree": 2, "disagree": 0}, "on_each_pair's_order": {"agree": 1, "disagree": 0}, "mean_difference": 1.0, "mean_absolute_difference_as_percent_of_the_mean_size": 3.8, "mean_absolute_difference_in_changes_between_members_as_percent_of_their_mean_size": 6.9}, "LDA against r²SCAN+rVV10": {"on_each_member's_sign": {"agree": 2, "disagree": 0}, "on_each_pair's_order": {"agree": 1, "disagree": 0}, "mean_difference": -1.2, "mean_absolute_difference_as_percent_of_the_mean_size": 4.6, "mean_absolute_difference_in_changes_between_members_as_percent_of_their_mean_size": 17.2}}}, {"quantity": "the polar phase's e33, in C/m²", "methods_and_checks": ["DFT, for one domain at 0 K, from structures that the learned potential PET-MAD proposed. Each functional has its own relaxations. Signs are for an axis along the polarisation, as counted from the fluorite structure. This quantity wasn't checked against measurements in HfO2 or ZrO2."], "members": [{"member": "HfO2", "r²SCAN+rVV10": -1.79, "r²SCAN": -1.83, "PBEsol": -1.76, "LDA": -1.78}, {"member": "ZrO2", "r²SCAN+rVV10": -1.97, "r²SCAN": -1.88, "PBEsol": -1.9, "LDA": -2.02}], "agreement": {"margin": 0.015, "all methods": {"on_each_member's_sign": {"agree": 2, "disagree": 0}, "on_each_pair's_order": {"agree": 1, "disagree": 0}}, "r²SCAN against r²SCAN+rVV10": {"on_each_member's_sign": {"agree": 2, "disagree": 0}, "on_each_pair's_order": {"agree": 1, "disagree": 0}, "mean_difference": 0.025, "mean_absolute_difference_as_percent_of_the_mean_size": 3.5, "mean_absolute_difference_in_changes_between_members_as_percent_of_their_mean_size": 72.2}, "PBEsol against r²SCAN+rVV10": {"on_each_member's_sign": {"agree": 2, "disagree": 0}, "on_each_pair's_order": {"agree": 1, "disagree": 0}, "mean_difference": 0.05, "mean_absolute_difference_as_percent_of_the_mean_size": 2.7, "mean_absolute_difference_in_changes_between_members_as_percent_of_their_mean_size": 22.2}, "LDA against r²SCAN+rVV10": {"on_each_member's_sign": {"agree": 2, "disagree": 0}, "on_each_pair's_order": {"agree": 1, "disagree": 0}, "mean_difference": -0.02, "mean_absolute_difference_as_percent_of_the_mean_size": 1.6, "mean_absolute_difference_in_changes_between_members_as_percent_of_their_mean_size": 33.3}}}, {"quantity": "the polar phase's d33 with its plane clamped, in pm/V", "methods_and_checks": ["DFT, for one domain at 0 K, from structures that the learned potential PET-MAD proposed. Each functional has its own relaxations. Signs are for an axis along the polarisation, as counted from the fluorite structure. This quantity wasn't checked against measurements in HfO2 or ZrO2."], "members": [{"member": "HfO2", "r²SCAN+rVV10": -4.85, "r²SCAN": -4.97, "PBEsol": -5.0, "LDA": -4.88}, {"member": "ZrO2", "r²SCAN+rVV10": -5.68, "r²SCAN": -5.42, "PBEsol": -5.71, "LDA": -5.9}], "agreement": {"margin": 0.05, "all methods": {"on_each_member's_sign": {"agree": 2, "disagree": 0}, "on_each_pair's_order": {"agree": 1, "disagree": 0}}, "r²SCAN against r²SCAN+rVV10": {"on_each_member's_sign": {"agree": 2, "disagree": 0}, "on_each_pair's_order": {"agree": 1, "disagree": 0}, "mean_difference": 0.07, "mean_absolute_difference_as_percent_of_the_mean_size": 3.6, "mean_absolute_difference_in_changes_between_members_as_percent_of_their_mean_size": 45.8}, "PBEsol against r²SCAN+rVV10": {"on_each_member's_sign": {"agree": 2, "disagree": 0}, "on_each_pair's_order": {"agree": 1, "disagree": 0}, "mean_difference": -0.09, "mean_absolute_difference_as_percent_of_the_mean_size": 1.7, "mean_absolute_difference_in_changes_between_members_as_percent_of_their_mean_size": 14.5}, "LDA against r²SCAN+rVV10": {"on_each_member's_sign": {"agree": 2, "disagree": 0}, "on_each_pair's_order": {"agree": 1, "disagree": 0}, "mean_difference": -0.125, "mean_absolute_difference_as_percent_of_the_mean_size": 2.4, "mean_absolute_difference_in_changes_between_members_as_percent_of_their_mean_size": 22.9}}}, {"quantity": "the monoclinic phase's static permittivity normal to the film, with its long axis (when stress-free) in the film's plane and its twofold axis in the film's plane", "methods_and_checks": ["DFT, for one domain at 0 K, from structures that the learned potential PET-MAD proposed. Each functional has its own relaxations. Against measurements, the static permittivity of stress-free cells in r²SCAN+rVV10 had errors of −31 to +145% (8 values) in HfO2 and its alloys and −11 to +27% (6 values) in ZrO2 and its alloys."], "members": [{"member": "HfO2", "r²SCAN+rVV10": 19.2, "r²SCAN": 19.6, "PBEsol": 20.3, "LDA": 19.4}, {"member": "ZrO2", "r²SCAN+rVV10": 21.7, "r²SCAN": 22.2, "PBEsol": 22.8, "LDA": 21.4}], "agreement": {"margin": 0.2, "all methods": {"on_each_member's_sign": {"agree": 2, "disagree": 0}, "on_each_pair's_order": {"agree": 1, "disagree": 0}}, "r²SCAN against r²SCAN+rVV10": {"on_each_member's_sign": {"agree": 2, "disagree": 0}, "on_each_pair's_order": {"agree": 1, "disagree": 0}, "mean_difference": 0.45, "mean_absolute_difference_as_percent_of_the_mean_size": 2.2, "mean_absolute_difference_in_changes_between_members_as_percent_of_their_mean_size": 4.0}, "PBEsol against r²SCAN+rVV10": {"on_each_member's_sign": {"agree": 2, "disagree": 0}, "on_each_pair's_order": {"agree": 1, "disagree": 0}, "mean_difference": 1.1, "mean_absolute_difference_as_percent_of_the_mean_size": 5.4, "mean_absolute_difference_in_changes_between_members_as_percent_of_their_mean_size": 0.0}, "LDA against r²SCAN+rVV10": {"on_each_member's_sign": {"agree": 2, "disagree": 0}, "on_each_pair's_order": {"agree": 1, "disagree": 0}, "mean_difference": -0.05, "mean_absolute_difference_as_percent_of_the_mean_size": 1.2, "mean_absolute_difference_in_changes_between_members_as_percent_of_their_mean_size": 20.0}}}]}